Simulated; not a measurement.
{"formula": "SnGe7Te8", "space_group": "R3m", "property": "point defect", "of": {"defect": "Ge vacancy", "site": ["Ge", "3a", 0, 0, 0.4979]}, "method": {"name": "HSE06 supercell at one k-point, with the atoms held where r²SCAN+rVV10 left them after a search in PBEsol, and corrected for its size", "program": "VASP 6.6.1, with our DFT code for the band gap and the permittivities, and pydefect 0.10.1 for the correction", "known_error": "This sort of defect wasn't checked systematically, but donors' levels deeper than 0.1 eV were 0.3 eV from measured ones on average, and anion vacancies' 0.5 eV."}, "notes": ["At a charge of 0 or above, the vacancy's holes can bond the anions around it in many ways. So further starting structures brought those anions together, or moved one towards the empty site. The most promising new structures, if any, were also relaxed in r²SCAN+rVV10, and count where it finds them clearly lower. A still lower one isn't ruled out.", "A shallow level's depth isn't the hybrid's own, since the model takes its mass and permittivity from the study in r²SCAN."], "caution": "Some of these results are doubtful; see the notes after them.", "values": {"host_band_gap_eV": 0.56, "stable_charges": [0, -1, -2], "transition_levels": [{"charges": "0/-1", "above_valence_band_eV": 0.0, "below_conduction_band_eV": 0.56, "kind": "shallow acceptor"}, {"charges": "-1/-2", "above_valence_band_eV": 0.0, "below_conduction_band_eV": 0.56, "kind": "shallow acceptor"}]}, "structure": {"cell": {"a": 8.415, "c": 21.837}, "sites": [["Sn", "3a", 0, 0, 0], ["Ge", "3a", 0, 0, 0.4979], ["Ge", "9b", 0.1672, 0.8328, 0.3267], ["Ge", "9b", 0.1662, 0.8338, 0.8279], ["Te", "3a", 0, 0, 0.2611], ["Te", "3a", 0, 0, 0.7614], ["Te", "9b", 0.1619, 0.8381, 0.5923], ["Te", "9b", 0.1685, 0.8315, 0.0964]], "relaxed_in": "r²SCAN+rVV10", "starting_structure": "an ordered model of a disordered alloy, made by putting other elements into a structure from the Materials Project or the Crystallography Open Database and relaxing it with the learned potential PET-OMat"}, "ground_state": {"method": "r²SCAN+rVV10", "program": "our DFT code", "energy_above_hull_meV_per_atom": 30, "magnetic_order": "none"}, "notes_on_the_results": {"notes": ["Charges from +2 to −2 were calculated, in a supercell of 64 atoms whose images lie 12.1 Å apart. There, at one mean-value k-point, away from Γ, VASP relaxed 25 defect structures with PBEsol, and then, with r²SCAN+rVV10, the best at each charge that the defect held. A relaxation stops, often at its first step in the second functional, once it is predicted to gain under 4 meV more in the first or 8 meV in the second, and that gain is counted. One that runs out of steps may have up to 50 meV left. The size correction (after Kumagai and Oba) uses a static permittivity of 34 to 93 by axis, from our DFT code's perturbation theory with r²SCAN. That functional gives this crystal a direct gap of only 0.38 eV, so the permittivity is a rough one, from a coarse k-mesh that avoids the points of high symmetry. Of three sites it is on the one that is lowest at a charge of −2, by 0.04 and 0.07 eV in PBEsol. Its other charges were started only there, and on another site its levels may differ.", "VASP then ran HSE06 on two of the defect's structures and on the perfect cell, with the atoms held. Those are the states that were stable in r²SCAN or might become so, and the hybrid hasn't tested any other charge. The valence-band top is the perfect cell's highest level, moved by r²SCAN's step from its k-point to the true top, and the gap of 0.6 eV is HSE06's by our DFT code. These values leave out spin–orbit coupling, which narrows the ground state's gap by 0.02 eV.", "As the Fermi level rises through the gap, the defect's charge goes from 0 to −1, then −2. (0/−1) is shallow: no deeper state of its hole was found, and a hydrogen-like model with a calculated band mass of 0.13 free-electron masses binds it by under 0.01 eV. (−1/−2) is shallow: no deeper state of its hole was found, and a hydrogen-like model with a calculated band mass of 0.13 free-electron masses binds it by under 0.01 eV. No positive state was found to be stable in the gap.", "Counting from the valence-band top, the study from r²SCAN+rVV10's energies, in the same gap, has (0/−1) shallow, under 0.01 eV from the valence-band top by a hydrogen-like model; (−1/−2) shallow, under 0.01 eV from the valence-band top by a hydrogen-like model.", "At a charge of −2, its 6 nearest Te (at first 2.83 to 3.13 Å away) move about 0.05 Å inwards.", "In HSE06 some of the charge is in a band at a charge of −1, so that state is left out.", "These further numbers aren't settled. A state at a charge of −1 isn't counted, since some of the charge is in a band. If it is counted, then by HSE06's own states, at −1 and −2, (−1/−2) lies 0.01 eV inside the valence band. The energy of so spread a hole depends on the cell. At its one k-point, the perfect crystal's highest filled level lies 0.17 eV below the valence-band top, and the hole gains up to 0.07 eV by exchange with itself.", "The remaining notes are on the crystal's structure and ground state.", "In r²SCAN+rVV10, a gap as narrow as this crystal's is often half the real one, or less."]}, "run_times": {"this_property": ["Our DFT code, r²SCAN single point, 2 runs (16 atoms): 9 s (3×3×3 k-mesh) and 27 s (108 k-points) on 4 vCPUs (Intel Xeon 6975P-C).", "Our DFT code, r²SCAN single point with band energies, 4 runs (16 atoms): from 13 s (4×4×4 k-mesh, bands at 3 k-points) to 1.9 min (4×4×4 k-mesh, bands at 50 k-points) on 4 vCPUs, summing to 3.2 min.", "Our DFT code, HSE06 single point with band energies (16 atoms, 50 k-points, bands at 3 k-points): 4.4 min on 16 vCPUs (AMD EPYC).", "Our DFT code, r²SCAN DFPT permittivity and Born charges with their ground state (16 atoms, 25 k-points): 4.3 min on 16 vCPUs (AMD EPYC).", "Our DFT code, r²SCAN DFPT Γ-point phonons with their ground state (16 atoms, 25 k-points): 29 min on 16 vCPUs (AMD EPYC).", "pydefect, finite-size charge corrections, 15 runs: 2 to 3 s each on 4 vCPUs (AMD EPYC), summing to 35 s.", "Its runs, timed or not, include those on the perfect crystal, and the semilocal search for the defect's structures."]}}